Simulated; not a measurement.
{"formula": "KPdHfF7", "space_group": "Pnna", "property": "electric field gradients and quadrupole couplings", "method": {"name": "r²SCAN", "program": "dft", "known_error": "In our tests on 74 crystals, none a known magnet or with a U, 83 quadrupole couplings lay typically 10% from the measured ones, but small ones can be far off, and in four salts with nearly degenerate d orbitals Fe's Mössbauer splittings were mostly 1.6 to 3 times too large."}, "notes": ["The gradients are for atoms at rest. Vzz is the tensor's principal value of largest size. A coupling is the size of eQVzz/h, for the isotope's tabulated quadrupole moment Q (Stone, IAEA, INDC(NDS)-0833, 2021). A site's number counts its element's sites in the structure's order.", "Spin–orbit coupling is left out, which can move the gradients at and beside Hf. In our tests it moved some heavy elements' by next to nothing, and Bi's in Bi₂Se₃ by over half.", "The gradients are those of the magnetic state, whose order, uneven filling of the orbitals or slight distortion can give a site a gradient or an asymmetry that the structure's symmetry forbids. Where it makes a site's atoms differ, the largest is given. An NQR line leaves out the hyperfine field of that order, which would split it.", "The remaining notes are on the crystal's structure and ground state.", "r²SCAN can choose the wrong magnetic order, or give one to a crystal that really has none."], "caution": "Some of these results are doubtful; see the notes after them.", "values": {"sites": {"K": {"Vzz_1e21_V_per_m2": 1.74, "asymmetry": 0.08, "Vzz_axis": "at 68° to its shortest bond (to F)", "isotope": "39K", "quadrupole_coupling_size_MHz": 2.54, "highest_NQR_line_MHz": 1.27}, "Pd": {"Vzz_1e21_V_per_m2": null}, "Hf": {"Vzz_1e21_V_per_m2": 9.71, "asymmetry": 0.96, "isotope": "177Hf", "quadrupole_coupling_size_MHz": 791, "highest_NQR_line_MHz": 153}, "F1": {"Vzz_1e21_V_per_m2": -5.33, "asymmetry": 0.76}, "F2": {"Vzz_1e21_V_per_m2": 8.45, "asymmetry": 0.58}, "F3": {"Vzz_1e21_V_per_m2": 7.59, "asymmetry": 0.35}, "F4": {"Vzz_1e21_V_per_m2": 6.28, "asymmetry": 0.4}}}, "structure": {"cell": {"a": 11.438, "b": 7.937, "c": 6.317}, "sites": [["K", "4c", 0.25, 0, 0.2277], ["Pd", "4d", 0.598, 0.25, 0.25], ["Hf", "4d", 0.9064, 0.25, 0.25], ["F", "4d", 0.0806, 0.25, 0.25], ["F", "8e", 0.0472, 0.6731, 0.0523], ["F", "8e", 0.1063, 0.5121, 0.639], ["F", "8e", 0.2455, 0.7035, 0.9343]], "relaxed_in": "r²SCAN", "starting_structure": "a calculated one from the Materials Project"}, "ground_state": {"method": "r²SCAN", "program": "dft", "energy_above_hull_meV_per_atom": 16, "magnetic_order": "antiferromagnetic"}, "notes_on_the_results": {"notes": ["In 10²¹ V/m², Vzz comes out as +3.44 (asymmetry 0.36) at Pd. That isn't given as a value, since it's what is left of large parts that cancel, on which our codes have disagreed.", "Among the atoms of K, Vzz lies along 2 different directions.", "Where the asymmetry is near 1, Vzz's sign and axis say little.", "The remaining notes are on the crystal's structure and ground state.", "Without a U, the gap in r²SCAN of a compound with moments on an open d shell can be several times too narrow."]}, "run_times": {"this_property": ["r²SCAN single point with electric field gradients (80 atoms, 36 k-points, spin-polarised): 4.2 min on 16 vCPUs (AMD EPYC)."]}}